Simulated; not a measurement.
{"material": "amorphous MgAl₂O₄", "defect": "interstitial Na", "method": "These results are calculated by density functional theory, in the hybrid HSE06 unless a key names another functional. The film is modelled by 6 periodic cells, with no surface, which were chosen from 8 for a low energy and a wide gap. First the learned potential PET-MAD-S 1.6 quenched them from the melt at about 60 K/ps, with springs to keep hot anions from pairing. r²SCAN then aged each by keeping whichever of over 100 local disturbances lowered it, and r²SCAN+rVV10 relaxed it to zero stress. Plain r²SCAN then relaxed its atoms once more. Each site is a random hollow of a cell. The film only relaxes about the defect, and isn't melted or annealed with it, so an impurity that was there during growth may be bonded otherwise. The search can move the defect by a bond or more, and to another place at each charge. Our plane-wave PAW DFT code relaxed each charge at fixed volume and spin, first in r²SCAN (500 eV) from distorted starts and from the neighbouring charges' structures, and then in HSE06 (450 eV) from the best of those, at the k-point (¼, ¼, ¼), with Γ too for the band edges. Spin–orbit coupling and zero-point motion are left out. Charged cells have Kumagai and Oba's correction, and vertical levels that of Gake et al., both in our own code, with the film's dielectric constants from perturbation theory in r²SCAN, at Γ in one to three of its cells.", "known_error": "In our tests, mostly on vacancies, H and main-group guests in oxides and nitrides, a site's thermodynamic level in HSE06 moved by 0.05 eV in VASP at the same structures (root mean square), by 0.2 in a cell four times as large, and by 0.2 with 60% more starts, which moved a mean of six sites by 0.1. Most hardly moved, and a few by 1 eV or more. Those starts moved HSE06's vertical levels by 0.4 eV, and formation energies in both HSE06 and r²SCAN by 0.2, apart from two sites in Si₃N₄. Where we compared them, HSE06's gaps of such cells lay from about 1.5 eV under measured ones (SiO₂ and AlN) to about 1 over (Nb₂O₅), so whether a level near an edge is in a real film's gap isn't settled.", "check_against_measurements": "In HSE06, eleven vertical levels in amorphous oxides were 0.9 eV from measured absorption, photoemission and detrapping energies (root mean square), which misses our bar of 0.6, though an absorption also has the attraction that these leave out. The error in a change was 1.2 eV, against 2.1 for predicting none. HSE06's thermodynamic levels in two silicate glasses failed against redox potentials in melts: under 80% of pairs were in order, and changes were worse than predicting none. A melt compensates each charge and these cells don't, and the errors follow the defect's charge, by about 1 eV for each unit.", "definitions": "A level is the Fermi level at which two relaxed charges are equal in energy, whatever barrier lies between them. A vertical level keeps the atoms of its first charge, and has no attraction between electron and hole. Each method's edges are its own highest filled and lowest empty levels of the same cell with nothing added. They can be tail states, and they and the film's own traps can lie on the miscoordinated atoms that a fast quench leaves. U is the level at which a charge gains an electron less that at which it loses one. It is given only at sites where every carrier is on or beside the defect, and the spin on the Na changes in both steps with no bond between anions made or broken, so its mean needn't be the difference of the mean levels. A carrier counts as spread if under about half of it lies in a sphere of 15 atoms' volume. So small a cell can't hold a shallow, hydrogen-like state. A state with no unpaired electron is spin-restricted. Each method has its own state of each charge, which is the lowest that it found, except that one with a spread carrier has to be 0.7 eV lower to count, and one with a carrier trapped elsewhere 0.5 eV. Charges that weren't tried can be lower, as the film itself can trap further carriers. A bond is any contact within 0.45 Å of the covalent radii's sum that no third atom bridges at over 80°. Formation energies have the Fermi level at the method's own valence edge, and exchange atoms with bcc Na. They leave out what the glass itself gained, where undoing the defect shows a gain. If the Na held all the change, its formal valence would be the charge.", "charges_tried": ["+1", "0"], "sites": 6, "levels": [{"charges": "+1/0", "above_valence_edge_in_hse06_ev": {"mean": 5.08, "standard_deviation": 0.25, "sites": 6}, "below_conduction_edge_in_hse06_ev": {"mean": 0.1, "standard_deviation": 0.13, "sites": 6}, "above_valence_edge_by_site_in_hse06_ev": [5.42, 5.31, 5.14, 4.84, 4.91, 4.85], "above_valence_edge_where_all_carriers_are_on_or_beside_the_defect_in_hse06_ev": {"mean": 5.14, "sites": 1}, "above_valence_edge_in_r2scan_ev": {"mean": 4.19, "standard_deviation": 0.28, "sites": 6}, "notes_on_hse06": ["At 5 of the 6 sites a carrier lies mainly on the film's atoms beyond the defect's first neighbours at charge 0, in a trap that the film has anyway or that the defect made.", "At 2 of the 6 sites it lies above the conduction edge, so charge 0 is at best metastable."]}], "states_in_hse06": [{"charge": "+1", "sites_where_it_is_the_lowest_of_the_charges_tried_somewhere_in_the_gap": 6, "sites_by_unpaired_electrons": {"0": 6}, "bonds_of_the_added_Na": {"O": {"mean_number": 6.2, "mean_length_angstrom": 2.36}, "Mg": {"mean_number": 0.3, "mean_length_angstrom": 2.78}, "Al": {"mean_number": 0.2, "mean_length_angstrom": 2.86}}, "formation_energy_in_r2scan_ev": {"mean": -2.25, "standard_deviation": 0.5, "sites": 6}}, {"charge": "0", "sites_by_where_its_carriers_lie": {"some trapped elsewhere in the film": 5, "on or beside the defect": 1}, "sites_where_it_is_the_lowest_of_the_charges_tried_somewhere_in_the_gap": 4, "sites_by_unpaired_electrons": {"1": 6}, "sites_by_element_with_most_spin": {"Al": 3, "Mg": 2, "Na": 1}, "the_guests_spin_and_bonds_are_of": "the 1 of these sites with no carrier elsewhere", "spin_on_the_added_Na_where_the_state_has_unpaired_electrons": {"mean": 0.17, "sites": 1}, "bonds_of_the_added_Na": {"O": {"mean_number": 5.0, "mean_length_angstrom": 2.26}, "Mg": {"mean_number": 1.0, "mean_length_angstrom": 2.87}}, "formation_energy_in_r2scan_ev": {"mean": 1.94, "standard_deviation": 0.76, "sites": 6}}], "film": {"cells": 6, "atoms_in_a_cell": {"Al": 30, "Mg": 15, "O": 60}, "atoms_of_all_its_cells_by_number_of_bonds_in_r2scan": {"Al": {"4": 115, "5": 57, "6": 8}, "Mg": {"4": 20, "5": 57, "6": 13}, "O": {"2": 4, "3": 202, "4": 148, "5": 6}}, "density_in_r2scan_rvv10_g_per_cm3": 3.08, "static_dielectric_constant_in_r2scan": 8.49, "electronic_dielectric_constant_in_r2scan": 2.8, "gap_in_hse06_ev": 5.17, "gap_in_r2scan_ev": 4.1, "cells_found_to_trap_one_hole_stably_with_nothing_added_in_hse06": "6 of 6", "level_of_that_hole_above_valence_edge_in_hse06_ev": {"mean": 0.69, "standard_deviation": 0.19, "sites": 6}, "cells_found_to_trap_one_electron_stably_with_nothing_added_in_hse06": "1 of 6"}, "run_times": ["a batch of r²SCAN relaxations in our DFT code, 49 runs (105 to 106 atoms): 10 to 491 s each on 16 vCPUs (AMD EPYC).", "a batch of r²SCAN single points in our DFT code, 6 runs (105 atoms): 8 to 11 s each on 16 vCPUs (AMD EPYC).", "a batch of HSE06 relaxations in our DFT code, 25 runs (105 to 106 atoms): 49 to 499 s each on 16 vCPUs (AMD EPYC).", "a batch of HSE06 single points in our DFT code, 6 runs (105 atoms): 19 to 28 s each on 16 vCPUs (AMD EPYC)."]}